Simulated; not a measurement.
{"formula": "SnGeTe2", "space_group": "R3m", "property": "surface energy and band edges", "of": {"face": "(1 0 -1 4)", "terminations": ["half a plane of Sn, with Ge at 0.93 Å beneath it as cut", "half a plane of Sn, with Te at 0.43 Å beneath it as cut"]}, "method": {"name": "r²SCAN+rVV10 on a slab", "program": "dft"}, "notes": ["The cut leaves half of one plane on each side, and a face that ends in a whole plane can have very different values.", "The cut breaks 7.5 Ge–Te (2.81 to 3.26 Å) and 3.8 Sn–Te (2.96 Å) bonds per nm², for the two new faces together.", "The slab's two sides differ, so its energy and stress are their means, and any pair of numbers is in the order of the terminations.", "The slab is bare and stoichiometric. A learned potential (PET-OMat) chose its cut.", "The values leave out spin–orbit coupling.", "The remaining notes are on the crystal's structure and ground state.", "With spin–orbit coupling a gap in r²SCAN+rVV10 is usually too narrow, so it needn't be nearer the real one than the gap without."], "caution": "Some of these results are doubtful; see the notes after them.", "values": {"mean_surface_energy_J_per_m2": null, "ionisation_energy_eV": null, "electron_affinity_eV": null}, "structure": {"cell": {"a": 4.184, "c": 24.708}, "sites": [["Sn", "3a", 0, 0, 0], ["Ge", "3a", 0, 0, 0.1752], ["Te", "3a", 0, 0, 0.5974], ["Te", "3a", 0, 0, 0.7841]], "relaxed_in": "r²SCAN+rVV10", "starting_structure": "a calculated one from the Alexandria database", "slab": {"atoms": 56, "thickness_A": 21.9, "surface_cell": {"a": 8.37, "b": 9.55, "gamma": 90.0}}}, "ground_state": {"method": "r²SCAN+rVV10", "program": "dft", "energy_above_hull_meV_per_atom": 63, "magnetic_order": "none"}, "notes_on_the_results": {"notes": ["As cut, the slab seems to have an electric field inside, from a polar cut or from charge that passes between its sides, and it wasn't relaxed. Another termination of this face needn't have one. Such a field tilts a slab's levels, and makes its energy depend on its thickness. So its figures are unreliable, and none is given as a value.", "The remaining notes are on the crystal's structure and ground state.", "Another structure of this formula, one from Alexandria in space group R-3m, lies 27 meV per atom below the crystal.", "In r²SCAN+rVV10, a gap as narrow as this crystal's is often half the real one, or less."], "on_the_method": {"known_error": "None applies, since it gives no value."}}, "run_times": {"this_property": ["The learned potential PET-OMat, first guess at the structure, which DFT may not use (4 atoms): 12 s on 4 vCPUs (AMD EPYC).", "The learned potential PET-OMat, screening and relaxations of candidate slabs, 6 runs (at most 128 atoms): from 32 s (1 face) to 2.8 min (12 faces) on 16 vCPUs, summing to 7.1 min.", "r²SCAN+rVV10 single point, 16 runs: from 13 s (4 atoms, 245 k-points) to 2.0 min (4 atoms, 1,729 k-points) on 4 vCPUs (AMD EPYC), summing to 11 min.", "r²SCAN+rVV10 single point, 33 runs: from 14 s (12 atoms, 169 k-points, cell with vacuum) to 4.5 min (56 atoms, 42 k-points, cell with vacuum) on 16 vCPUs, summing to 50 min.", "r²SCAN+rVV10 relaxation in a fixed cell, 3 runs (cell with vacuum): from 51 s (28 atoms, 18 k-points, 6 steps) to 78 s (28 atoms, 36 k-points, 6 steps) on 16 vCPUs (AMD EPYC), summing to 3.1 min.", "r²SCAN+rVV10 single point with band energies (28 atoms, 78 k-points, bands at 21 k-points, cell with vacuum): 1.7 min on 16 vCPUs (AMD EPYC).", "r²SCAN+rVV10 single point with band energies (4 atoms, 196 k-points, bands at 1 k-point): 8 s on 4 vCPUs (AMD EPYC).", "HSE06 single point with band energies (4 atoms, 196 k-points, bands at 7 k-points): 33 s on 16 vCPUs (AMD EPYC).", "HSE06 single point (20 atoms, 15 k-points, cell with vacuum): 12 min on 16 vCPUs (AMD EPYC).", "Together these used 21 vCPU-hours.", "These runs were for 13 cuts of its faces together."]}}